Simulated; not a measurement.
{"formula": "LaAl3", "space_group": "P6_3/mmc", "property": "the formation energy and the cohesive energy", "method": {"name": "the RPA on formation and cohesion, starting from the crystal as relaxed in r²SCAN", "program": "VASP 6.6.1", "as_run": ["VASP calculated the energy by the RPA, with exact exchange, on r²SCAN's orbitals, for the structure that r²SCAN relaxed, and moved no atom."], "by_quantity": ["formation energy: RPA"], "in_general": "Exact exchange plus correlation in the random-phase approximation (RPA), on r²SCAN's orbitals, for the relaxed crystal, its elements and most free atoms, without vibrations. It takes metals and magnets. In our tests it missed 41 measured formation enthalpies by 0.05 eV per atom on average, and r²SCAN by 0.07. Twelve light insulators' cohesive energies were 0.1 to 0.4 eV per atom below the measurements in Goldzak et al. (2022). VASP gives the exchange and correlation energies. In a second check, our DFT code repeats them for the crystal and most elements, but no free atom. Our own scripts combine and extrapolate runs with several cutoffs, k-meshes, boxes and frozen cores.", "caveats": ["The error is judged from the changes with the k-mesh and from tests against a second program. It leaves out the RPA's own error.", "The RPA's orbitals, r²SCAN's and not PBEsol's, were chosen here partly because they matched measured energies and volumes slightly better, in tests that may have included this crystal."]}, "notes": ["VASP calculated the energy by the RPA, with exact exchange, on r²SCAN's orbitals, for the structure that r²SCAN relaxed, and moved no atom.", "The exact exchange has a correction for the frozen outer core of Al, from separate runs with and without those shells in the valence.", "The error is judged from the changes with the k-mesh and from tests against a second program. It leaves out the RPA's own error. Between two forms of one formula the elements cancel, which usually leaves an error of 0.01 to 0.025 eV per atom. The calculations went as far as 54 k-points for LaAl₃, with reduced cutoffs on the finest mesh."], "structure": {"cell": {"a": 6.732, "c": 4.57}, "sites": [["La", "2c", "1/3", "2/3", 0.25], ["Al", "6h", 0.8638, 0.7276, 0.25]], "relaxed_in": "r²SCAN", "starting_structure": "a calculated one from the Materials Project"}, "values": {"formation_energy_by_the_RPA_in_eV_per_atom": -0.49, "cohesive_energy_by_the_RPA_in_eV_per_atom": null}, "notes_on_the_results": {"notes": ["Formation energy by the RPA: −0.49 ± 0.03 eV per atom, from double hcp La (space group P6_3/mmc) and fcc Al (space group Fm-3m), whose energies were found beforehand. Solid La and Al are as r²SCAN+rVV10 relaxed them.", "r²SCAN itself gives a formation energy of −0.481 eV per atom.", "There is no cohesive energy by the RPA, since this set-up has no energy for a free atom of La. r²SCAN itself gives a cohesive energy of 4.16 eV per atom."], "on_the_method": {"uncertainty_of_the_calculation": {"formation energy": "0.03 eV per atom"}}}, "run_times": {"this_calculation": ["Choice of k-meshes: 1 s on 4 vCPUs (AMD EPYC).", "VASP, r²SCAN ground state (8 atoms, 2,592 k-points): 4.8 min on 16 vCPUs (AMD EPYC).", "VASP, RPA@r²SCAN total energy with its ground state (8 atoms, 2×2×2 k-mesh, 400 eV cutoff, all bands, 267 eV response cutoff): 16 min on 32 vCPUs (AMD EPYC).", "VASP, EXX@r²SCAN energy with its ground state, 2 runs (8 atoms, 12 k-points): 31 s to 4.7 min each on 16 vCPUs (AMD EPYC).", "VASP, RPA@r²SCAN total energy at reduced cutoffs with its ground state, 2 runs (8 atoms, 320 eV cutoff, bands to 176 eV, 120 eV response cutoff): 76 s (2×2×2 k-mesh) and 6.1 min (24 k-points) on 16 vCPUs.", "VASP, RPA@r²SCAN total energy at reduced cutoffs with its ground state (8 atoms, 54 k-points, 320 eV cutoff, bands to 176 eV, 120 eV response cutoff): 9.4 min on 32 vCPUs (Intel Xeon).", "Together these used 18 vCPU-hours."]}}